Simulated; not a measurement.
{"formula": "Au2ZrSn", "space_group": "I4/mmm", "property": "electric field gradients and quadrupole couplings", "method": {"name": "r²SCAN", "program": "dft", "known_error": "These runs use's own PAW data, which differ from the ground state's."}, "notes": ["The gradients are for atoms at rest. Vzz is the tensor's principal value of largest size. A coupling is the size of eQVzz/h, for the isotope's tabulated quadrupole moment Q (Stone, IAEA, INDC(NDS)-0833, 2021).", "Spin–orbit coupling is left out, which can move the gradients at and beside Au and Sn. In our tests it moved some heavy elements' by next to nothing, and Bi's in Bi₂Se₃ by over half."], "caution": "Some of these results are doubtful; see the notes after them.", "structure": {"cell": {"a": 4.296, "c": 8.577}, "sites": [["Au", "4d", 0, 0.5, 0.25], ["Zr", "2a", 0, 0, 0], ["Sn", "2b", 0, 0, 0.5]], "relaxed_in": "r²SCAN", "starting_structure": "a calculated one from the Alexandria database"}, "values": {"sites": {"Au": {"Vzz_1e21_V_per_m2": -6.04, "asymmetry": 0.0, "Vzz_axis": "along c", "isotope": "197Au", "quadrupole_coupling_size_MHz": 79.9, "highest_NQR_line_MHz": 39.9}, "Zr": {"Vzz_1e21_V_per_m2": 1.3, "asymmetry": 0.0, "isotope": "91Zr", "quadrupole_coupling_size_MHz": 5.55, "highest_NQR_line_MHz": 1.67}, "Sn": {"Vzz_1e21_V_per_m2": 28.1, "asymmetry": 0.0}}}, "ground_state": {"method": "r²SCAN", "program": "dft", "energy_above_hull_meV_per_atom": 97, "magnetic_order": "none"}, "notes_on_the_results": {"notes": ["By Löwdin's projections in the DFT code, Au's d orbitals hold 9.64 electrons, and dxy + dx²−y² − (dxz + dyz)/2 − dz² is +0.05, with z along the axis of Vzz. These counts move charge from anions to cations, so they compare only between sites with like neighbours, and to about 0.03 electron. A positive imbalance makes Vzz more positive, but uneven p orbitals, which aren't counted, often outweigh it.", "The gradient at Au is less sure than the known error says. Those of linear gold(I) were 11 to 38% too small, and those of square-planar gold(III) up to 1.9 mm/s off, most of all where the measured one is near zero.", "At Zr and Sn, a coarser mesh of k-points may change the gradient by up to a quarter, or by 0.04 × 10²¹ V/m² where it is small."]}, "run_times": {"this_property": ["r²SCAN single point with electric field gradients (4 atoms, 16,000 k-points): 94 s on 4 vCPUs (Intel Xeon).", "r²SCAN single point with electric field gradients on a coarser k-mesh as a check (4 atoms, 5,488 k-points): 64 s on 4 vCPUs (Intel Xeon).", "r²SCAN single point (4 atoms, 3,200 k-points): 31 s on 4 vCPUs (Intel Xeon).", "Together these used 13 vCPU-minutes."]}}